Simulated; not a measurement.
{"formula": "Ba2Zn3Ga5", "space_group": "P-4m2", "property": "plasma frequency and Fermi velocity", "method": {"name": "r²SCAN", "program": "The DFT code and BoltzTraP2 26.3.1", "known_error": "In our tests on 28 metals, its plasma frequencies missed the measured ones by 13% in the median and were mostly too high, most of all in the magnets Fe and FeSn, at 1.7 and 2.6 times the measured."}, "notes": ["BoltzTraP2 interpolated the bands from 1536 irreducible k-points. The sums over the Fermi surface are at 300 K, without spin–orbit coupling. The plasma frequency is Drude's, unscreened. All electrons are taken to have one mean free path λ, which isn't calculated. Correlations that make electrons heavier are left out."], "values": {"plasma_frequency_eV": 4.62, "rms_fermi_velocity_1e5_m_per_s": 6.89, "resistivity_times_mean_free_path_1e-16_ohm_m2": 17.0, "lowest_plasma_frequency_eV": 3.65, "highest_plasma_frequency_eV": 5.04, "resistivity_times_mean_free_path_along_best_axis_1e-16_ohm_m2": 14.0, "resistivity_times_mean_free_path_along_worst_axis_1e-16_ohm_m2": 29.7}, "structure": {"cell": {"a": 4.489, "c": 10.935}, "sites": [["Ba", "2g", 0, 0.5, 0.251], ["Zn", "1a", 0, 0, 0], ["Zn", "2g", 0, 0.5, 0.876], ["Ga", "1b", 0.5, 0.5, 0], ["Ga", "1c", 0.5, 0.5, 0.5], ["Ga", "1d", 0, 0, 0.5], ["Ga", "2g", 0, 0.5, 0.6335]], "relaxed_in": "r²SCAN", "starting_structure": "a calculated one from the Alexandria database"}, "ground_state": {"method": "r²SCAN", "program": "dft", "energy_above_hull_meV_per_atom": 34, "magnetic_order": "none"}, "notes_on_the_results": {"notes": ["The plasma frequency is 5.04 eV in the ab plane and 3.65 along c, with a root mean square of 4.62. On their own k-mesh, these sums have 0.38 states per eV and atom at the Fermi level.", "The resistivity times λ is 14.0 × 10⁻¹⁶ Ω m² in the ab plane and 29.7 along c, with a harmonic mean of 17.0."]}, "run_times": {"this_property": ["r²SCAN single point with band energies (10 atoms, 196 k-points, bands at 50 k-points): 26 s on 4 vCPUs (AMD EPYC).", "r²SCAN single point with band energies, 8 runs (10 atoms, 196 k-points): from 12 s (bands at 105 k-points) to 41 s (bands at 1,536 k-points) on 16 vCPUs (AMD EPYC), summing to 3.6 min.", "BoltzTraP2, band interpolation and Boltzmann transport, 5 runs (10 atoms, 5 bands): from 4 s (50 irreducible k-points) to 25 s (1,536 irreducible k-points) on 4 vCPUs (Intel Xeon), summing to 49 s.", "Together these used 63 vCPU-minutes."]}}